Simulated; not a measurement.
{"formula": "TaAl", "space_group": "P2_1/m", "property": "optical response and colour of a metal", "method": {"name": "r²SCAN", "program": "dft", "known_error": "In our tests on 21 metals, its reflectance near 633 nm missed the measured one by 4 percentage points in the median, but by 19 to 28 in copper, TiN and AuAl₂, and in an earlier test by 38 in VN."}, "notes": ["The spectrum is that of independent particles, without local fields or spin–orbit coupling. The free electrons' damping isn't calculated, but taken as 0.1 eV. The transitions between bands are smeared by 0.1 eV, and their lifetimes, which would smooth peaks and dips, are left out.", "A reflectance is a flat surface's at normal incidence, and the colour is that of its mirror reflection in daylight. They and ε are means over polarisations. The film is free-standing and has that mean ε, and the sunlight is AM1.5G. The sphere is far smaller than the wavelength, and a value for a range is a mean over photon energy.", "The lowest plasmon is taken as the first energy at which ε₁ rises through zero with an ε₂ under 2, or under 5 if that zero is sharp. The strongest peak of energy loss can lie far higher. Over 8 eV ε₁ often grazes zero, so the plasmon can be many eV wide, and another zero could have counted. Its energy hasn't been tested against measurement."], "values": {"unscreened_plasma_energy_of_free_electrons_eV": 4.39, "least_unscreened_plasma_energy_over_polarisations_eV": 3.7, "polarisation_of_plasmon_and_onset": "in the direction in which the crystal conducts best", "lowest_plasmon_eV": 18.52, "interband_onset_eV": null, "reflectance_percent": {"450 nm": 49, "550 nm": 49, "633 nm": 52, "650 nm": 53}, "permittivity_at_633_nm": {"ε1": 4.0, "ε2": 21}, "interband_ε2": {"0.5 eV": 37, "0.75 eV": 32, "1 eV": 26, "1.25 eV": 25, "1.5 eV": 28, "2 eV": 20, "3 eV": 20, "5 eV": 11}, "colour_CIELAB": {"L*": 76, "a*": 2, "b*": 1, "C*": 2}, "sunlight_absorbed_by_an_opaque_piece_percent": 45, "daylight_through_a_10_nm_film_percent": 23, "width_of_hyperbolic_range_eV": 0.0, "absorption_of_a_small_sphere_in_water_um2_per_um3": {"400 to 700 nm": 11, "700 to 1350 nm": 4.8}, "mean_interband_ε2_from_800_to_2500_nm": 29}, "structure": {"cell": {"a": 2.885, "b": 4.503, "c": 5.146, "beta": 97.8}, "sites": [["Ta", "2e", 0.0923, 0.25, 0.3473], ["Al", "2e", 0.4935, 0.25, 0.8521]], "relaxed_in": "r²SCAN", "starting_structure": "a calculated one from the Alexandria database"}, "ground_state": {"method": "r²SCAN", "program": "dft", "energy_above_hull_meV_per_atom": 53, "magnetic_order": "none"}, "notes_on_the_results": {"notes": ["The free electrons' plasma energy is 4.39 eV (4.7 perpendicular to the ab plane, 4.7 along b and 3.7 along a). The plasmon is given for light polarised in the direction in which the crystal conducts best. That polarisation's ε₁ first rises through zero at 1.04 eV, but with an ε₂ of 22 that is too damped to count as a plasmon. The lowest zero that is sharp, or has little loss, is the plasmon at 18.52 eV.", "Up to 8 eV, the mean ε₂ of the transitions between bands has a local peak of 38 at 0.6 eV. For light polarised in the direction in which the crystal conducts best, the ε₂ of the transitions between bands is already over 1 at 0.3 eV, the lowest energy that is looked at, so no onset is given. A clear window, in which it stays under 1 just above the plasmon, is looked for only where the plasmon lies under 5 eV.", "At 633 nm, by axis, ε is −0.13 + 20i along b, 3.8 + 20i at 37° from a and 8.3 + 23i at 29° from c. Depending on the polarisation, the reflectance runs from 51 to 54%, a contrast of 3 points.", "The absorption of a small sphere of it in water has no strong, clear peak between 0.5 and 5 eV, but rises to 50 μm² per μm³ by 5 eV. The sphere's plasmon needs ε₁ near −3.5 and a small ε₂.", "From 3.39 eV to 4.70 eV, ε₁ is negative for one polarisation and positive for another, and that is the widest of several such stretches. But to count as hyperbolic it has to be larger in size than ε₂ in both, and no such range is 0.05 eV wide. Within that stretch it comes nearest at 4.28 eV, where ε is −3.5 + 13i along b and 2.0 + 14i at 42° from c."]}, "run_times": {"this_property": ["r²SCAN single point with independent-particle optics (4 atoms, 910 k-points, 455-point k-mesh for the optics, 49 bands, k·p interpolation between the k-points): 57 s on 4 vCPUs (Intel Xeon)."]}}